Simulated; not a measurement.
{"material": "amorphous Sn₄₂In₃₃Zn₂₅ oxide", "family": "amorphous oxide semiconductors", "design": {"base": "Sn", "second": "Zn", "second_percent": 25, "third": "In", "third_percent": 33, "fourth": null, "fourth_percent": 0}, "nominal_atomic_percent": {"In": 12.77, "O": 61.32, "Sn": 16.25, "Zn": 9.67}, "method": "One cell of this glass, which learned potentials quenched from the melt and DFT then relaxed. One cell's values scatter about the glass's. Springs kept the hot anions from pairing. So fast a quench leaves more disorder than a real glass has, and the composition may really crystallise or unmix. VASP then calculated the cells in r²SCAN+rVV10 at one k-point, without spin. A cell counts as relaxed if no force is over 0.15 eV/Å. A learned potential proposes how the ions follow a strain or a field, and directions in which it slides are pinned. That can leave one cell's modulus a fifth too high. The moduli are Voigt's averages, an upper bound. Neighbours are counted within 1.32 times the cation's usual distance to its three nearest anions, and their means are over the cations. The mean bond length averages each kind of bond's median. The formation energy is from the elements' crystals and molecules, whose runs had their own cutoff and k-meshes, with no correction. The electrons' responses are plain r²SCAN's. The spectrum is of independent electrons on a finer mesh, with the empty bands raised by HSE06's shift. Tauc's line is fitted where α is 30,000 to 200,000 per cm, and no gap is given where it ends well below the cells' lowest transitions. The index is at 633 nm, from ε∞ in a finite field, with that spectrum's dispersion.", "check_against_measurements": {"summary": "Against measurements on dense films and bulk glasses of oxides and oxynitrides, this method's mean error, and its root-mean-square error in a change, were: density 1% low and 5% (45 cases); Young's modulus 18% low and 21% (29 cases); index 1% high and 3% (34 cases); dielectric constant κ 3% low and 37% (76 cases); Tauc gap 13% low and 23% (31 cases, and 1 with no value). Over amorphous materials of all sorts, they were 1% high and 2% for 50 bond lengths, and 1% high and 13% for 53 coordination numbers. No formation energy or thermal conductivity was compared.", "properties": {"density": {"bar": "met", "least_change_taken_as_resolved": "12%"}, "Young's modulus": {"bar": "missed, with an error in a change of 21% (23% among films), against a bar of 11% and 64% for predicting no change", "least_change_taken_as_resolved": "26%"}, "refractive index": {"bar": "missed, with an error in a change of 4.1% among films, against a bar of 3.5% and 19% for predicting no change", "least_change_taken_as_resolved": "7%"}, "dielectric constant κ": {"bar": "missed, with an error in a change of 37% (45% among films), against a bar of 15% and 90% for predicting no change", "least_change_taken_as_resolved": "57%"}, "mean bond length": {"bar": "missed, with an error in a change of 2.7% among films, against a bar of 2% and 22% for predicting no change", "least_change_taken_as_resolved": "4%"}, "mean coordination number": {"bar": "missed, with an error in a change of 13% (15% among films), against a bar of 10% and 69% for predicting no change", "least_change_taken_as_resolved": "17%"}}}, "atoms_in_the_cell": {"In": 14, "O": 62, "Sn": 16, "Zn": 9}, "density_g_per_cm3": 6.632, "youngs_modulus_gpa": 112.198, "mean_coordination": 5.41, "mean_bond_length_angstrom": 2.085, "formation_energy_ev_per_atom": -1.747, "bulk_modulus_gpa": 104.739, "shear_modulus_gpa": 42.452, "failures": [], "structure_from_the_learned_potential": {"cubic_cell_side_angstrom": 10.846, "positions_angstrom": {"In": [[6.669, 2.508, 9.237], [4.438, 1.011, 6.803], [2.705, 3.432, 1.631], [0.513, 0.577, 1.291], [0.459, 8.568, 3.136], [4.59, 4.388, 6.902], [7.784, 3.539, 6.418], [10.179, 3.228, 0.375], [4.835, 8.394, 5.048], [6.39, 7.63, 0.488], [8.085, 10.55, 2.668], [8.197, 7.3, 3.197], [1.586, 5.195, 9.21], [7.075, 9.667, 7.967]], "O": [[4.859, 7.99, 1.887], [1.802, 0.344, 10.461], [8.442, 2.222, 4.99], [8.799, 6.146, 4.903], [3.954, 9.969, 4.013], [0.857, 1.957, 7.811], [10.389, 4.767, 9.865], [1.814, 10.456, 2.668], [8.733, 5.425, 7.329], [2.825, 10.455, 6.445], [3.698, 1.816, 2.352], [1.822, 6.102, 0.151], [10.747, 3.965, 5.15], [0.077, 9.394, 0.904], [0.911, 4.831, 7.279], [8.13, 3.659, 10.825], [6.485, 4.642, 8.941], [6.804, 0.466, 9.249], [0.082, 7.674, 9.713], [2.648, 8.415, 8.521], [8.752, 9.433, 9.677], [5.057, 10.703, 1.104], [5.577, 7.59, 7.017], [8.659, 2.673, 8.178], [4.557, 6.398, 4.123], [6.358, 4.997, 5.903], [2.988, 4.552, 5.479], [2.093, 3.358, 10.346], [0.587, 6.597, 4.399], [3.977, 0.649, 8.814], [0.73, 2.571, 1.793], [0.434, 10.005, 8.244], [7.533, 1.128, 1.197], [8.124, 6.791, 10.249], [10.037, 7.051, 2.001], [3.159, 2.953, 7.661], [2.391, 7.717, 2.777], [6.812, 7.982, 4.636], [0.754, 9.64, 5.05], [9.994, 1.253, 10.259], [0.784, 1.671, 4.862], [2.939, 7.64, 5.777], [5.972, 10.475, 6.348], [6.419, 0.495, 3.552], [1.91, 4.948, 2.834], [8.311, 8.274, 7.028], [2.946, 8.764, 0.345], [0.058, 7.638, 6.842], [6.315, 3.407, 2.826], [5.304, 2.675, 10.835], [9.553, 4.016, 2.479], [4.219, 4.955, 1.49], [8.891, 0.019, 6.893], [9.269, 9.1, 3.802], [9.855, 0.818, 2.784], [3.29, 1.889, 5.278], [5.69, 8.81, 9.465], [4.818, 6.533, 10.427], [7.922, 8.779, 1.425], [3.595, 5.633, 8.271], [5.917, 2.579, 7.086], [7.005, 6.07, 2.002]], "Sn": [[8.469, 5.03, 9.337], [9.997, 1.03, 8.21], [5.662, 1.703, 1.935], [7.302, 6.753, 6.18], [2.288, 0.29, 4.574], [10.477, 5.814, 6.042], [2.423, 1.801, 9.182], [1.679, 8.861, 6.741], [1.413, 9.215, 9.993], [9.505, 8.038, 0.258], [4.408, 7.413, 8.639], [3.67, 9.652, 2.06], [3.323, 6.775, 1.156], [1.675, 3.139, 6.138], [10.093, 2.527, 3.815], [2.603, 6.175, 4.334]], "Zn": [[5.075, 10.627, 10.078], [8.237, 0.209, 10.579], [9.599, 9.524, 5.656], [7.11, 0.801, 5.306], [5.48, 5.135, 3.083], [9.836, 8.469, 8.266], [0.082, 5.443, 2.688], [5.165, 4.585, 10.588], [7.699, 4.222, 1.809]]}}, "structure_relaxed_by_dft": {"cubic_cell_side_angstrom": 10.84, "positions_angstrom": {"In": [[6.659, 2.508, 9.225], [4.441, 1.011, 6.793], [2.698, 3.44, 1.634], [0.508, 0.579, 1.279], [0.46, 8.565, 3.14], [4.602, 4.397, 6.906], [7.791, 3.525, 6.397], [10.174, 3.239, 0.372], [4.84, 8.398, 5.054], [6.386, 7.627, 0.49], [8.078, 10.548, 2.674], [8.193, 7.297, 3.192], [1.572, 5.211, 9.207], [7.088, 9.669, 7.966]], "O": [[4.859, 7.997, 1.888], [1.806, 0.344, 10.448], [8.442, 2.212, 4.965], [8.794, 6.136, 4.892], [3.945, 9.962, 4.012], [0.866, 1.949, 7.795], [10.376, 4.771, 9.851], [1.811, 10.456, 2.657], [8.728, 5.431, 7.324], [2.82, 10.466, 6.442], [3.684, 1.814, 2.361], [1.819, 6.067, 0.181], [10.74, 3.965, 5.138], [0.08, 9.387, 0.903], [0.899, 4.821, 7.279], [8.117, 3.655, 10.804], [6.462, 4.649, 8.923], [6.809, 0.47, 9.245], [0.097, 7.656, 9.711], [2.651, 8.416, 8.514], [8.758, 9.426, 9.673], [5.05, 10.697, 1.107], [5.571, 7.54, 7.016], [8.659, 2.674, 8.166], [4.558, 6.402, 4.131], [6.361, 4.981, 5.881], [2.987, 4.564, 5.494], [2.08, 3.357, 10.34], [0.587, 6.606, 4.401], [3.987, 0.651, 8.809], [0.727, 2.572, 1.802], [0.43, 9.995, 8.239], [7.525, 1.136, 1.205], [8.118, 6.789, 10.24], [10.032, 7.042, 1.995], [3.171, 2.956, 7.656], [2.388, 7.715, 2.775], [6.812, 7.973, 4.632], [0.755, 9.642, 5.042], [9.991, 1.26, 10.257], [0.784, 1.67, 4.857], [2.94, 7.65, 5.774], [5.956, 10.436, 6.347], [6.404, 0.491, 3.558], [1.903, 4.928, 2.865], [8.309, 8.269, 7.016], [2.941, 8.75, 0.341], [0.069, 7.628, 6.837], [6.305, 3.4, 2.824], [5.286, 2.667, 10.82], [9.542, 4.014, 2.461], [4.215, 4.951, 1.504], [8.878, 0.023, 6.894], [9.266, 9.094, 3.802], [9.848, 0.814, 2.774], [3.297, 1.903, 5.264], [5.698, 8.802, 9.452], [4.809, 6.53, 10.426], [7.92, 8.777, 1.424], [3.58, 5.63, 8.276], [5.93, 2.563, 7.071], [6.993, 6.067, 2.0]], "Sn": [[8.454, 5.029, 9.324], [9.995, 1.032, 8.208], [5.649, 1.7, 1.937], [7.298, 6.74, 6.172], [2.292, 0.303, 4.561], [10.472, 5.809, 6.035], [2.435, 1.807, 9.176], [1.676, 8.869, 6.733], [1.412, 9.215, 9.983], [9.505, 8.032, 0.259], [4.403, 7.408, 8.639], [3.663, 9.648, 2.058], [3.325, 6.77, 1.164], [1.68, 3.14, 6.133], [10.098, 2.528, 3.795], [2.604, 6.176, 4.34]], "Zn": [[5.08, 10.617, 10.074], [8.234, 0.21, 10.583], [9.591, 9.512, 5.659], [7.101, 0.791, 5.316], [5.482, 5.13, 3.103], [9.83, 8.436, 8.259], [0.079, 5.44, 2.696], [5.141, 4.582, 10.585], [7.687, 4.221, 1.799]]}}, "run_times": ["melt and quench on the learned potential PET-MAD-S 1.6 (with VASP's single points, to correct its pressure), 6 runs (96 to 101 atoms): 2,858 to 6,070 s each on 16 vCPUs (AMD EPYC, Intel Xeon).", "r²SCAN+rVV10 relaxation in VASP, 6 runs (96 to 101 atoms): 985 to 2,973 s each on 16 vCPUs (AMD EPYC, Intel Xeon).", "r²SCAN response to a field in VASP, 4 runs (96 to 101 atoms): 1,107 to 3,863 s each on 16 vCPUs (AMD EPYC, Intel Xeon).", "r²SCAN+rVV10 force constants in VASP, 4 runs (96 to 101 atoms): 1,459 to 2,311 s each on 16 vCPUs (AMD EPYC, Intel Xeon).", "r²SCAN+rVV10 elastic constants in VASP, 6 runs (96 to 101 atoms): 2,016 to 4,736 s each on 16 vCPUs (AMD EPYC, Intel Xeon).", "HSE06 levels in VASP, 4 runs (96 to 101 atoms): 188 to 459 s each on 16 vCPUs (AMD EPYC, Intel Xeon).", "r²SCAN optical spectrum in VASP, 4 runs (96 to 101 atoms): 1,390 to 2,738 s each on 16 vCPUs (AMD EPYC, Intel Xeon)."]}